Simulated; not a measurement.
{"formula": "Pr2MoB2O9", "space_group": "P-1", "property": "point defect", "of": {"defect": "Co on Mo's site"}, "method": {"name": "r²SCAN supercell at one k-point, searched from several starting structures in PBEsol, corrected for its size, and set against HSE06's band edges", "program": "VASP 6.6.1, with our DFT code for the band edges and the permittivity, and pydefect 0.10.1 for the correction", "known_error": "Twenty-nine levels of Ti to Cu, nearly all in tetrahedral semiconductors, were 0.2 eV from measured ones on average, but both in gaps of over 3.5 eV were 0.8 too high; formation energies were 0.5 eV off for Schottky and Frenkel pairs, nearly all in halides, and a like calculation of neutral oxygen vacancies was 0.8 eV off."}, "notes": ["Charges from +3 to −4 were calculated, in a supercell of 84 atoms whose images lie 10.0 Å apart. There, at one mean-value k-point, away from Γ, VASP relaxed 43 defect structures with PBEsol, and then, with r²SCAN, the best at each charge that the defect held. A relaxation stops, often at its first step in the second functional, once it is predicted to gain under 4 meV more in the first or 8 meV in the second, and that gain is counted. One that runs out of steps may have up to 50 meV left. The size correction (after Kumagai and Oba) uses a static permittivity of 9.6 to 11.4 by axis.", "Only the nearest neighbours are listed, so longer bonds may be left out.", "The remaining notes are on the crystal's structure and ground state.", "Pr is calculated as trivalent, with its 4f electrons held in the core, so their moment and levels are left out. Its PAW file is pslibrary's, regenerated with an added f projector that was set by agreement with VASP.", "Pr's filled 4f level can really lie above the anions' bands, and narrow the gap greatly.", "The gap in r²SCAN is usually too narrow, unless a real 4f level lies inside it."], "caution": "Some of these results are doubtful; see the notes after them.", "structure": {"cell": {"a": 5.311, "b": 7.036, "c": 10.633, "alpha": 74.89, "beta": 76.24, "gamma": 73.38}, "sites": [["Pr", "2i", 0.1304, 0.4204, 0.3145], ["Pr", "2i", 0.3449, 0.2948, 0.9519], ["Mo", "2i", 0.4666, 0.7905, 0.4193], ["B", "2i", 0.0425, 0.9114, 0.1369], ["B", "2i", 0.2386, 0.7483, 0.8443], ["O", "2i", 0.0248, 0.7182, 0.1448], ["O", "2i", 0.0471, 0.6444, 0.8599], ["O", "2i", 0.1904, 0.9569, 0.8151], ["O", "2i", 0.1925, 0.3165, 0.5567], ["O", "2i", 0.2663, 0.9754, 0.0765], ["O", "2i", 0.2677, 0.7093, 0.5697], ["O", "2i", 0.3595, 0.0552, 0.378], ["O", "2i", 0.4211, 0.6729, 0.2993], ["O", "2i", 0.4897, 0.6366, 0.8656]], "relaxed_in": "r²SCAN", "starting_structure": "a measured one from the Crystallography Open Database"}, "values": {"stable_charges": null, "transition_levels": null, "formation_energy_with_fermi_level_at_valence_band_top_eV": null, "formation_energy_with_fermi_level_in_mid_gap_eV": null}, "ground_state": {"method": "r²SCAN", "program": "our DFT code", "energy_above_hull_meV_per_atom": 0, "magnetic_order_without_4f_moments": "none"}, "notes_on_the_results": {"notes": ["The band edges are HSE06's, by our DFT code, 4.7 eV apart. Aligned by the mean electrostatic potential, HSE06's valence-band top lies 0.80 eV below r²SCAN's, and its conduction-band bottom 0.35 eV above r²SCAN's, whose gap is 3.58 eV with the supercell's settings. The 4f electrons of Pr are held in the core, so any band edge, level or trapping that they would bring is left out. Unless it is said below, a deep level stays put while those edges move, so its depth changes by that edge's shift.", "The defect's levels aren't settled, since at a charge of +3 and +2 a run didn't finish or didn't settle.", "The study goes on without counting those runs of the defect, so none of the numbers below is settled. As the Fermi level rises through the gap, the defect's charge goes from +2 to +1, then 0, then −1, then −2, then −3, then −4. (+2/+1) lies 0.90 eV above the valence-band top and 3.83 eV below the conduction-band bottom. (+1/0) lies 0.98 eV above the valence-band top and 3.76 eV below the conduction-band bottom. (0/−1) lies 1.70 eV above the valence-band top and 3.03 eV below the conduction-band bottom. (−1/−2) lies 2.50 eV above the valence-band top and 2.23 eV below the conduction-band bottom. (−2/−3) lies 3.81 eV above the valence-band top and 0.92 eV below the conduction-band bottom. (−3/−4) lies 4.54 eV above the valence-band top and 0.20 eV below the conduction-band bottom.", "At a charge of −3, with four unpaired electrons and 77% of the atoms' spin on one Co, it has 4 O at 1.78 to 1.97 Å, where Mo had 4 O at 1.75 to 1.80 Å. At a charge of −2, with five unpaired electrons and 67% of the atoms' spin on one Co, it has 4 O at 1.77 to 1.86 Å, where Mo had 4 O at 1.75 to 1.80 Å. At a charge of −4, with three unpaired electrons and 90% of the atoms' spin on one Co, it has 4 O at 1.95 to 2.04 Å, where Mo had 4 O at 1.75 to 1.80 Å, and 3 O atoms have moved 0.6 to 0.8 Å off their sites. At a charge of −1, with four unpaired electrons and 65% of the atoms' spin on one Co, it has 4 O at 1.69 to 1.78 Å, where Mo had 4 O at 1.75 to 1.80 Å. At a charge of 0, with one unpaired electron and 77% of the atoms' spin on one Co and one O, it has 4 O at 1.63 to 1.70 Å, where Mo had 4 O at 1.75 to 1.80 Å.", "Formation energy, not settled: 3.80 eV with the Fermi level in mid-gap (2.59 eV at the valence-band top and −1.92 eV at the conduction-band bottom), under the conditions of growth that favour the defect most, with chemical potentials, counted from the elements at 0 K, of −1.72 eV for Co and −5.47 eV for Mo, in equilibrium with O₂ gas at 1000 K and 1 bar, solid PrBO₃ from the Materials Project and solid Co₃O₄ from the Materials Project. Where the energy is below zero, the defect would form until it had moved the Fermi level. The competing phases have Pr only as trivalent, so a real phase with another valence could raise the defect's least cost.", "At a charge of −2 the defect can capture a hole from the valence-band top, which frees 2.50 eV. Its luminescence isn't settled, since its levels aren't, so these numbers are only for information. The atoms then move, by 2.5 amu^½ Å in mass-weighted distance, and give 0.97 eV to phonons, so the emission peaks at 1.53 eV. Of that relaxation, 0.33 eV is the correction for the cell's size, mostly for the ions' polarisation beyond it. The motion and its forces are only those within the cell. By the forces that set off that motion, the phonons' mean energy is 62 meV, and so the Huang–Rhys factor is 16. That makes the band 0.58 eV wide at half its height in the cold, and 0.63 eV at 300 K. The two states' parabolas cross 0.60 eV up, which is the classical barrier to capture without light. Any error in HSE06's gap passes into these energies.", "At a charge of +3 and +2 at least one starting structure didn't settle, or rearranged the whole cell, and is left out. Where Co has a partly filled d or f shell, its levels are less sure, since r²SCAN misplaces such a shell. The spin isn't settled, since with two unpaired electrons the charge of +1 lies only about 0.07 eV higher than with none; and with three unpaired electrons the charge of 0 lies only about 0.03 eV higher than with one. A real Pr ion may take a hole itself, and turn tetravalent, so a state or level that has holes on other atoms may not be real. That near the conduction-band bottom, and at so high a charge, (−3/−4) may not lie in the gap at all, given the error of the correction for the cell's size."]}, "run_times": {"this_property": ["Our DFT code, r²SCAN single point (28 atoms, 24 k-points): 22 s on 4 vCPUs (AMD EPYC).", "Our DFT code, HSE06 single point with band energies (28 atoms, 18 k-points, bands at 5 k-points): 2.9 min on 16 vCPUs (AMD EPYC).", "Our DFT code, r²SCAN single point with band energies (28 atoms, 64 k-points, bands at 4 k-points): 13 s on 16 vCPUs (AMD EPYC).", "Our DFT code, r²SCAN DFPT Γ-point phonons, permittivity and Born charges with their ground state (28 atoms, 24 k-points): 31 min on 16 vCPUs (AMD EPYC).", "pydefect, finite-size charge corrections, 48 runs: 1 to 3 s each on 4 vCPUs, summing to 1.7 min.", "Its runs, timed or not, include those on the perfect crystal, and any on an element, but not those behind its hull of competing phases."]}}